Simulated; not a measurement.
{"material": "amorphous SiO₂/largely crystalline HfO₂ with an oxide layer of Tc, at 10.9×10¹⁴ cations/cm²", "family": "thinner and thicker dipole layers between amorphous silica and largely crystalline hafnia", "design": {"dopant": "Tc", "codopant": null, "share": 50, "cations": 12}, "added_cations_1e14_per_cm2": {"Tc": 10.88}, "method": "Learned potentials made this structure. NEP89 quenched the two films, and PET-MAD relaxed them, and then, with every mass set to 25 u, melted the middle of the stack at 5000 K, held it at 3200 K for 4.5 ps, cooled it to 1400 K in 9 ps and then to 100 K, and relaxed it. r²SCAN at 500 eV (PAW, Γ point, dipole correction) then relaxed it for up to 12 steps, towards 0.12 eV/Å. Atoms tagged 0 stayed where the potentials put them, and those tagged 2 moved as one body. The undoped stacks' and crystalline oxides' values were calculated beforehand in the DFT code, with the same PAW files. A threshold shift is the vacuum step of a blank, which is the same stack with a layer of HfO₂, less this stack's. In trials with Tc alone, at eight cations a cell, no chain of bonds joined the silica to the hafnia in 8 of 11 cells. The shift of such a cell is that of two separate faces with the oxide between them, and not of a bonded gate stack. The blank's layer has as many cations as this one. What HSE06 adds to the blank is taken from a blank with eight. No cell was tested for whether bonds still join the silica to the hafnia.", "check_against_measurements": "At this dose the method failed its check. With La, Al and Y, mean shifts from the blank were 0.37 V off, where predicting no shift gives 0.29, though the three came out in the measured order. From the stack with no layer, which wasn't the check's zero, they were 0.20 V off. The measured values were interpolated or scaled from other doses, and the other elements and quantities are unchecked at this one. No measured shift was compared for Tc.", "limits": "There is no silicon channel, gate metal or fixed charge, and the layer was put at the interface by hand. The potentials have no explicit long-range electrostatics. PET-MAD's energies favour large dipoles more than r²SCAN's do, so it probably exaggerates differences between layers. The slab's free faces can set its gap. The melt's height is fixed by an assumed volume for each oxide, which the added thickness mostly repeats.", "note": "This is one small glass. Its step scatters from glass to glass by 0.6 to 1.2 V, depending on the layer, so only the mean of many is a prediction. A state's shares are as the DFT code divides it among the atoms, and another division would give other shares.", "zero_of_the_shifts": "The blank only adds HfO₂ to HfO₂, which should shift nothing, yet its vacuum step lies 0.41 ± 0.05 V from that of the stack with no layer, for an unknown cause. So the zero of these shifts is unsure by about that much, and those from the blank were mostly more negative than the measured ones.", "r2SCAN": {"vacuum_step_hafnia_less_silica_eV": -0.408, "slab_gap_eV": 0.841, "highest_filled_state_shares": {"O": 0.96, "Si": 0.0, "Hf": 0.04, "Tc": 0.0}, "lowest_empty_state_shares": {"O": 0.52, "Si": 0.0, "Hf": 0.0, "Tc": 0.48}, "threshold_shift_V": -1.142, "largest_force_left_eV_per_angstrom": 0.833, "dopants": {"Tc": {"effective_coordination_number": 3.86, "oxygen_bond_angstrom": 1.718, "share_of_its_oxygens_on_Si": 0.0, "share_of_its_oxygens_on_Hf": 0.26}}, "Si_O_Si_bridges": 48, "oxygens_on_one_Si": 0, "O_O_bonds": 0}, "structure_from_the_learned_potentials": {"cell_angstrom": [10.5, 10.5, 35.0], "elements": "O Si Si O O O Si O O O O Si O Si Si O Si Si O O O Si Si O O O O O O O O O Si O O O Si Si O O O Si O O O O Si O Si O Si O O O O Si O O Si Si O O Si Si O O Si O Si O O O Hf O O Hf O O Hf O O O Hf Hf Hf O O Hf O O Hf O O Hf O O O Hf O O O O O O Hf Hf O O O O O O O O O O O Hf Hf O O O O O O Hf Hf O O Hf O O Hf Hf Hf O O O O Hf O Hf Hf Hf O O O Tc O Tc Tc O O O Tc O O O Tc Tc O O O O O O O O Tc O Tc O O O O O O O O O Tc Tc O O O O O O O Tc O O O O Tc O O O", "tags": "110111100111101011111011101101111001010000000011000001100111110010010000122122112221122122111222111111122111211212221221112122122211222221111221111111111111111111111111111111111111111111111111111111", "positions_angstrom": [[1.6, 2.609, 9.495], [1.826, 8.152, 9.218], [0.545, 3.571, 8.68], [0.575, 2.484, 11.956], [10.305, 4.415, 9.863], [8.295, 2.7, 11.714], [4.85, 2.535, 11.394], [4.433, 6.752, 5.093], [5.133, 9.379, 5.589], [8.412, 9.694, 10.346], [4.858, 5.493, 9.332], [9.569, 5.624, 10.653], [9.265, 0.505, 12.504], [8.955, 9.348, 6.729], [5.542, 10.203, 11.89], [5.259, 4.156, 5.149], [0.307, 7.945, 11.674], [8.469, 9.682, 11.972], [1.638, 8.633, 12.331], [5.069, 2.083, 9.821], [8.323, 5.215, 11.636], [8.358, 6.497, 7.983], [2.738, 9.561, 11.534], [5.866, 3.748, 11.815], [3.28, 2.934, 11.55], [4.256, 7.725, 7.53], [8.93, 6.572, 9.492], [0.168, 6.33, 11.626], [6.817, 6.023, 7.907], [5.312, 1.26, 12.293], [9.427, 8.444, 12.37], [6.929, 9.617, 12.524], [5.868, 0.802, 9.189], [9.848, 2.943, 7.705], [9.446, 10.3, 7.943], [4.168, 9.435, 12.311], [4.066, 5.213, 5.527], [1.918, 2.166, 11.05], [5.896, 3.523, 7.559], [5.955, 1.586, 5.634], [10.474, 4.151, 5.416], [6.244, 3.152, 6.013], [1.408, 8.662, 7.766], [2.59, 8.597, 5.526], [10.284, 9.016, 5.804], [8.441, 7.936, 7.303], [7.385, 3.95, 11.259], [9.816, 1.342, 10.061], [6.064, 0.06, 6.247], [7.864, 3.404, 5.827], [1.165, 8.214, 6.233], [2.559, 4.74, 5.079], [1.379, 4.453, 7.582], [7.429, 1.192, 9.0], [2.234, 0.591, 11.33], [1.242, 4.994, 6.031], [0.971, 6.608, 6.062], [2.478, 6.651, 9.093], [9.634, 1.809, 11.613], [8.79, 0.367, 9.29], [5.669, 10.115, 10.274], [7.184, 4.096, 9.658], [9.262, 3.897, 6.491], [3.867, 6.323, 8.32], [2.939, 9.017, 10.012], [5.434, 0.229, 7.747], [4.122, 8.143, 5.932], [0.468, 8.303, 10.088], [6.134, 4.733, 8.62], [9.126, 5.378, 7.133], [7.634, 10.082, 6.09], [3.843, 5.244, 7.126], [0.264, 2.136, 24.532], [5.521, 7.588, 28.104], [5.52, 10.311, 27.911], [8.09, 9.986, 22.815], [9.02, 7.587, 28.103], [7.272, 5.101, 29.865], [0.277, 7.466, 24.653], [1.897, 3.424, 24.272], [9.023, 10.311, 27.911], [0.27, 2.661, 29.915], [9.02, 3.808, 29.492], [8.9, 4.733, 25.792], [3.671, 2.329, 24.534], [3.769, 5.102, 29.866], [9.018, 2.337, 28.103], [3.565, 7.332, 24.251], [3.77, 7.91, 29.918], [7.27, 2.66, 29.921], [9.074, 10.097, 25.863], [0.12, 3.666, 25.955], [6.498, 9.422, 23.949], [9.022, 9.058, 29.494], [0.271, 7.91, 29.917], [0.271, 10.352, 29.868], [5.178, 3.806, 24.112], [1.903, 4.784, 25.806], [7.051, 3.724, 25.624], [5.541, 6.588, 24.401], [7.236, 6.128, 26.295], [3.816, 0.929, 26.2], [4.286, 8.243, 22.438], [0.269, 5.102, 29.866], [2.021, 3.808, 29.492], [7.322, 7.502, 24.702], [3.53, 2.905, 22.283], [1.467, 4.564, 21.365], [7.27, 10.35, 29.868], [4.055, 8.986, 25.464], [4.047, 9.812, 20.138], [9.022, 5.061, 27.908], [8.964, 6.178, 24.402], [2.021, 10.31, 27.911], [5.521, 5.062, 27.91], [5.521, 2.337, 28.105], [7.421, 0.888, 26.289], [5.521, 3.808, 29.492], [7.27, 6.473, 28.392], [0.328, 8.949, 26.064], [0.549, 4.264, 15.564], [0.236, 6.195, 26.289], [2.021, 2.336, 28.103], [3.684, 3.695, 26.063], [3.77, 2.661, 29.918], [3.77, 1.221, 28.394], [5.361, 5.0, 25.76], [7.271, 7.91, 29.92], [2.019, 5.062, 27.909], [2.021, 9.058, 29.493], [5.649, 1.548, 24.514], [0.192, 1.01, 26.255], [0.27, 6.472, 28.391], [5.521, 9.058, 29.494], [0.269, 1.222, 28.393], [2.02, 7.588, 28.101], [3.77, 10.352, 29.869], [1.859, 6.15, 24.333], [9.954, 10.32, 16.977], [2.184, 10.002, 25.708], [6.911, 3.921, 22.515], [7.27, 1.222, 28.394], [3.77, 6.473, 28.392], [5.74, 10.316, 25.725], [5.534, 1.921, 20.367], [5.341, 6.012, 17.157], [0.298, 2.02, 22.267], [0.38, 0.738, 21.11], [1.899, 9.591, 17.965], [4.628, 2.494, 16.487], [4.916, 7.028, 15.62], [4.249, 0.464, 22.595], [8.176, 2.173, 19.691], [0.619, 1.371, 19.553], [1.385, 6.48, 18.23], [5.357, 7.183, 19.854], [6.538, 9.835, 21.323], [6.938, 4.966, 19.347], [6.288, 6.385, 18.697], [1.113, 0.027, 16.81], [1.564, 10.027, 15.274], [2.713, 6.585, 17.198], [3.702, 5.746, 22.574], [3.887, 6.17, 14.611], [9.434, 6.874, 20.028], [9.309, 3.07, 17.262], [3.665, 6.256, 26.163], [9.391, 0.572, 24.058], [6.648, 1.766, 19.117], [7.426, 1.459, 22.849], [0.416, 3.468, 17.024], [2.007, 0.943, 24.354], [7.312, 8.834, 26.199], [0.148, 7.277, 22.459], [3.454, 3.7, 16.653], [3.842, 4.554, 20.026], [7.532, 7.403, 18.228], [9.029, 8.696, 24.214], [3.893, 1.002, 16.792], [6.666, 0.173, 18.597], [6.971, 2.883, 23.809], [4.801, 9.698, 21.626], [5.21, 2.512, 14.915], [7.841, 7.58, 22.276], [1.94, 8.622, 24.184], [1.331, 1.923, 16.92], [6.045, 2.763, 17.641], [0.111, 7.314, 17.525], [0.93, 4.63, 18.322], [3.138, 4.447, 21.573], [4.306, 8.556, 15.962], [8.82, 3.178, 24.228], [1.67, 10.252, 21.499], [1.784, 7.105, 19.734], [9.236, 6.628, 21.678], [9.415, 10.232, 21.201], [9.105, 4.975, 21.889], [6.379, 7.238, 14.827]]}, "structure_after_r2SCAN": {"cell_angstrom": [10.5, 10.5, 35.0], "elements": "O Si Si O O O Si O O O O Si O Si Si O Si Si O O O Si Si O O O O O O O O O Si O O O Si Si O O O Si O O O O Si O Si O Si O O O O Si O O Si Si O O Si Si O O Si O Si O O O Hf O O Hf O O Hf O O O Hf Hf Hf O O Hf O O Hf O O Hf O O O Hf O O O O O O Hf Hf O O O O O O O O O O O Hf Hf O O O O O O Hf Hf O O Hf O O Hf Hf Hf O O O O Hf O Hf Hf Hf O O O Tc O Tc Tc O O O Tc O O O Tc Tc O O O O O O O O Tc O Tc O O O O O O O O O Tc Tc O O O O O O O Tc O O O O Tc O O O", "tags": "110111100111101011111011101101111001010000000011000001100111110010010000122122112221122122111222111111122111211212221221112122122211222221111221111111111111111111111111111111111111111111111111111111", "positions_angstrom": [[1.599, 2.612, 9.501], [1.833, 8.152, 9.214], [0.545, 3.571, 8.68], [0.58, 2.475, 11.964], [10.302, 4.407, 9.867], [8.302, 2.7, 11.701], [4.854, 2.532, 11.404], [4.433, 6.752, 5.093], [5.133, 9.379, 5.589], [8.418, 9.698, 10.35], [4.858, 5.49, 9.331], [9.57, 5.623, 10.648], [9.26, 0.511, 12.504], [8.955, 9.348, 6.729], [5.546, 10.202, 11.898], [5.259, 4.156, 5.149], [0.314, 7.944, 11.668], [8.471, 9.685, 11.973], [1.649, 8.626, 12.32], [5.069, 2.08, 9.831], [8.328, 5.213, 11.636], [8.358, 6.497, 7.983], [2.743, 9.56, 11.524], [5.873, 3.745, 11.814], [3.282, 2.923, 11.56], [4.256, 7.725, 7.53], [8.932, 6.575, 9.493], [0.168, 6.33, 11.621], [6.817, 6.023, 7.907], [5.314, 1.26, 12.313], [9.439, 8.452, 12.366], [6.935, 9.621, 12.532], [5.867, 0.802, 9.19], [9.848, 2.943, 7.705], [9.446, 10.3, 7.943], [4.168, 9.437, 12.307], [4.066, 5.213, 5.527], [1.922, 2.164, 11.051], [5.896, 3.523, 7.559], [5.955, 1.586, 5.634], [10.474, 4.151, 5.416], [6.244, 3.152, 6.013], [1.408, 8.662, 7.766], [2.59, 8.597, 5.526], [10.284, 9.016, 5.804], [8.441, 7.936, 7.303], [7.388, 3.951, 11.252], [9.822, 1.336, 10.058], [6.064, 0.06, 6.247], [7.864, 3.404, 5.827], [1.165, 8.214, 6.233], [2.559, 4.74, 5.079], [1.379, 4.453, 7.582], [7.429, 1.191, 9.004], [2.233, 0.586, 11.313], [1.242, 4.994, 6.031], [0.971, 6.608, 6.062], [2.477, 6.649, 9.092], [9.639, 1.808, 11.606], [8.79, 0.366, 9.288], [5.673, 10.123, 10.282], [7.186, 4.094, 9.655], [9.262, 3.897, 6.491], [3.867, 6.323, 8.32], [2.946, 9.016, 10.005], [5.434, 0.229, 7.747], [4.122, 8.143, 5.932], [0.476, 8.306, 10.086], [6.134, 4.733, 8.62], [9.126, 5.378, 7.133], [7.634, 10.082, 6.09], [3.843, 5.244, 7.126], [0.007, 1.938, 24.062], [5.263, 7.354, 27.611], [5.262, 10.077, 27.418], [7.845, 9.835, 22.313], [8.763, 7.354, 27.61], [7.015, 4.868, 29.372], [0.008, 7.244, 24.164], [1.656, 3.205, 23.789], [8.765, 10.077, 27.418], [0.012, 2.427, 29.422], [8.763, 3.575, 28.999], [8.66, 4.53, 25.302], [3.408, 2.11, 24.046], [3.512, 4.868, 29.372], [8.761, 2.103, 27.61], [3.307, 7.158, 23.774], [3.512, 7.676, 29.424], [7.012, 2.426, 29.428], [8.815, 9.88, 25.37], [-0.123, 3.45, 25.477], [6.272, 9.255, 23.447], [8.764, 8.824, 29.001], [0.013, 7.676, 29.424], [0.014, 10.118, 29.375], [4.886, 3.604, 23.569], [1.658, 4.572, 25.31], [6.774, 3.526, 25.136], [5.287, 6.406, 23.903], [6.977, 5.908, 25.797], [3.54, 0.723, 25.688], [3.987, 8.259, 21.989], [0.012, 4.868, 29.372], [1.763, 3.574, 28.999], [7.063, 7.293, 24.252], [3.093, 2.947, 21.601], [1.409, 4.843, 20.324], [7.013, 10.117, 29.375], [3.795, 8.795, 24.968], [3.77, 9.838, 19.691], [8.764, 4.828, 27.415], [8.691, 5.97, 23.89], [1.764, 10.077, 27.418], [5.263, 4.828, 27.416], [5.263, 2.103, 27.612], [7.184, 0.666, 25.785], [5.263, 3.574, 28.999], [7.012, 6.239, 27.899], [0.034, 8.706, 25.567], [0.352, 4.814, 14.995], [-0.038, 5.963, 25.776], [1.763, 2.102, 27.61], [3.445, 3.478, 25.57], [3.513, 2.427, 29.425], [3.512, 0.988, 27.9], [5.092, 4.784, 25.255], [7.013, 7.676, 29.426], [1.762, 4.828, 27.416], [1.763, 8.824, 29.0], [5.414, 1.379, 24.092], [-0.042, 0.765, 25.754], [0.012, 6.238, 27.898], [5.264, 8.824, 29.001], [0.011, 0.988, 27.899], [1.762, 7.354, 27.608], [3.513, 10.118, 29.376], [1.612, 5.945, 23.83], [9.443, 10.583, 16.968], [1.895, 9.806, 25.217], [6.701, 3.785, 22.098], [7.012, 0.988, 27.901], [3.512, 6.239, 27.898], [5.48, 10.116, 25.244], [5.447, 1.925, 20.011], [5.095, 6.068, 16.692], [-0.039, 2.046, 21.78], [0.084, 0.8, 20.596], [1.621, 10.148, 17.537], [4.056, 3.021, 16.154], [4.446, 7.032, 15.203], [4.037, 0.503, 22.151], [7.908, 2.449, 18.918], [0.265, 1.486, 19.042], [0.86, 7.02, 18.221], [4.835, 7.234, 19.386], [6.255, 9.723, 20.817], [6.809, 5.339, 18.976], [5.931, 6.602, 18.281], [0.528, 0.521, 16.609], [0.79, 10.611, 15.009], [2.322, 6.716, 17.408], [3.492, 5.716, 22.005], [3.16, 6.243, 14.494], [9.541, 6.676, 19.313], [8.753, 3.848, 16.346], [3.407, 6.046, 25.654], [9.148, 0.364, 23.555], [6.334, 1.955, 18.591], [7.155, 1.279, 22.337], [-0.093, 4.059, 16.407], [1.737, 0.729, 23.836], [7.057, 8.614, 25.721], [-0.076, 7.024, 21.926], [2.858, 4.122, 16.616], [4.025, 4.539, 19.502], [7.012, 7.826, 17.889], [8.747, 8.469, 23.657], [3.363, 1.486, 16.105], [6.365, 0.414, 17.942], [6.723, 2.682, 23.343], [4.523, 9.698, 21.177], [4.593, 3.448, 14.609], [7.742, 7.452, 21.431], [1.661, 8.421, 23.704], [0.677, 2.443, 16.527], [5.501, 3.049, 17.307], [-0.027, 7.982, 17.15], [0.26, 5.08, 17.783], [3.002, 4.5, 20.874], [3.994, 8.593, 15.6], [8.571, 2.967, 23.78], [1.424, 10.378, 20.951], [1.307, 7.9, 19.572], [9.104, 6.454, 20.987], [9.172, 10.23, 20.671], [8.854, 4.83, 21.244], [5.705, 7.1, 14.12]]}, "run_times": ["melt and quench of 2 cells with the learned potential PET-MAD, 64 runs (198 atoms): 2,517 to 8,341 s each on 4 vCPUs (AMD EPYC, Intel Xeon).", "r²SCAN relaxation, 91 runs (198 atoms): 390 to 1,770 s each on 16 vCPUs (AMD EPYC, Intel Xeon).", "HSE06 single point (198 atoms): 1,706 s on 16 vCPUs (AMD EPYC).", "r²SCAN relaxation, 2 runs (198 atoms): 1,779 to 1,845 s each on 16 vCPUs (AMD EPYC, Intel Xeon)."]}